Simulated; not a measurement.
{"material": "amorphous SiO₂/largely crystalline HfO₂ with an oxide layer of B, at 10.9×10¹⁴ cations/cm²", "family": "thinner and thicker dipole layers between amorphous silica and largely crystalline hafnia", "design": {"dopant": "B", "codopant": null, "share": 50, "cations": 12}, "added_cations_1e14_per_cm2": {"B": 10.88}, "method": "Learned potentials made this structure. NEP89 quenched the two films, and PET-MAD relaxed them, and then, with every mass set to 25 u, melted the middle of the stack at 5000 K, held it at 3200 K for 4.5 ps, cooled it to 1400 K in 9 ps and then to 100 K, and relaxed it. r²SCAN at 500 eV (PAW, Γ point, dipole correction) then relaxed it for up to 12 steps, towards 0.12 eV/Å. Atoms tagged 0 stayed where the potentials put them, and those tagged 2 moved as one body. The undoped stacks' and crystalline oxides' values were calculated beforehand in the DFT code, with the same PAW files. A threshold shift is the vacuum step of a blank, which is the same stack with a layer of HfO₂, less this stack's. The blank's layer has as many cations as this one. What HSE06 adds to the blank is taken from a blank with eight. No cell was tested for whether bonds still join the silica to the hafnia.", "check_against_measurements": "At this dose the method failed its check. With La, Al and Y, mean shifts from the blank were 0.37 V off, where predicting no shift gives 0.29, though the three came out in the measured order. From the stack with no layer, which wasn't the check's zero, they were 0.20 V off. The measured values were interpolated or scaled from other doses, and the other elements and quantities are unchecked at this one. No measured shift was compared for B.", "limits": "There is no silicon channel, gate metal or fixed charge, and the layer was put at the interface by hand. The potentials have no explicit long-range electrostatics. PET-MAD's energies favour large dipoles more than r²SCAN's do, so it probably exaggerates differences between layers. The slab's free faces can set its gap. The melt's height is fixed by an assumed volume for each oxide, which the added thickness mostly repeats.", "note": "This is one small glass. Its step scatters from glass to glass by 0.6 to 1.2 V, depending on the layer, so only the mean of many is a prediction. A state's shares are as the DFT code divides it among the atoms, and another division would give other shares.", "zero_of_the_shifts": "The blank only adds HfO₂ to HfO₂, which should shift nothing, yet its vacuum step lies 0.41 ± 0.05 V from that of the stack with no layer, for an unknown cause. So the zero of these shifts is unsure by about that much, and those from the blank were mostly more negative than the measured ones. This layer's mean shift is negative from the blank and positive from the stack with no layer, so the calculation doesn't show which way it moves a threshold.", "threshold_shift_of_all_cells_V": {"mean": -0.184, "standard_error": 0.105, "cells": 127, "mean_from_the_stack_with_no_layer": 0.22}, "r2SCAN": {"vacuum_step_hafnia_less_silica_eV": -0.445, "slab_gap_eV": 4.05, "highest_filled_state_shares": {"O": 0.95, "Si": 0.0, "Hf": 0.05, "B": 0.0}, "lowest_empty_state_shares": {"O": 0.46, "Si": 0.0, "Hf": 0.53, "B": 0.01}, "threshold_shift_V": -1.269, "largest_force_left_eV_per_angstrom": 0.106, "dopants": {"B": {"effective_coordination_number": 2.92, "oxygen_bond_angstrom": 1.364, "share_of_its_oxygens_on_Si": 0.19, "share_of_its_oxygens_on_Hf": 0.56}}, "Si_O_Si_bridges": 44, "oxygens_on_one_Si": 8, "O_O_bonds": 0}, "structure_from_the_learned_potentials": {"cell_angstrom": [10.5, 10.5, 30.0], "elements": "O Si Si O O Si Si O O Si O O O O O O Si Si O O O O O Si O O O O O Si O O Si Si Si O O O O O Si O Si O O Si O Si O O O O O O Si Si Si O Si O Si O O O O O Si Si Si O O O O O O O Hf O O Hf Hf O Hf O Hf O O Hf O O O Hf O O Hf O Hf O O Hf O O O O Hf O O O Hf Hf O O O Hf O Hf O Hf O O O Hf O Hf O Hf O O O Hf O O Hf O O Hf O Hf O O O Hf O O B B B B O O O O O O B O B O O O B O B O B B O O O O B O B O", "tags": "011101101001001000001100111100000101100011010011010001100011010011011000122121121211212112122221111211222212211222212111211221121211122122112122111111111111111111111111111111", "positions_angstrom": [[3.617, 1.126, 7.52], [0.419, 0.216, 12.93], [7.716, 0.754, 11.313], [7.186, 0.649, 9.743], [2.63, 7.328, 5.693], [9.468, 4.591, 12.499], [2.982, 1.074, 11.42], [6.095, 4.151, 5.93], [9.339, 5.834, 13.529], [1.507, 3.139, 6.316], [9.418, 0.23, 6.147], [2.206, 8.18, 10.29], [2.141, 4.634, 6.077], [0.182, 6.115, 6.139], [5.978, 3.109, 10.371], [10.441, 2.784, 5.984], [6.279, 2.517, 6.12], [1.749, 6.162, 6.469], [7.219, 9.412, 6.999], [8.988, 1.961, 8.07], [3.6, 10.074, 11.403], [9.668, 0.945, 13.519], [2.459, 2.173, 5.419], [8.832, 9.543, 7.1], [8.677, 3.381, 13.114], [4.696, 7.674, 11.348], [10.47, 9.508, 11.934], [2.665, 8.352, 13.01], [9.32, 8.074, 6.703], [2.61, 7.685, 8.789], [4.846, 8.746, 6.46], [6.202, 2.205, 7.719], [6.778, 5.261, 6.921], [8.862, 6.968, 14.567], [9.443, 6.507, 7.075], [9.222, 1.244, 10.735], [6.803, 1.67, 12.29], [1.699, 2.822, 7.911], [9.465, 6.393, 8.706], [7.808, 2.2, 5.669], [9.033, 8.767, 12.122], [6.826, 6.403, 10.23], [3.26, 8.761, 6.236], [8.997, 7.632, 10.985], [5.09, 1.649, 5.404], [9.194, 1.832, 6.445], [2.704, 1.583, 9.934], [3.316, 8.522, 11.42], [9.324, 9.931, 8.598], [8.976, 5.029, 10.988], [3.969, 6.852, 9.102], [2.619, 8.9, 7.714], [6.53, 4.688, 8.42], [6.161, 7.125, 19.146], [5.588, 2.679, 11.877], [3.077, 2.262, 8.547], [6.088, 8.315, 7.366], [6.265, 6.781, 6.876], [8.528, 6.341, 10.145], [1.609, 1.104, 12.248], [3.602, 1.123, 5.889], [4.203, 1.89, 12.033], [8.343, 5.433, 6.576], [1.749, 6.509, 8.077], [7.782, 9.778, 11.926], [8.903, 8.301, 13.657], [5.746, 3.326, 8.797], [8.744, 0.846, 9.209], [5.407, 7.189, 9.937], [5.972, 8.356, 8.999], [3.092, 10.142, 5.386], [4.138, 3.494, 8.647], [3.726, 3.795, 16.309], [0.265, 7.962, 22.59], [0.314, 9.713, 24.545], [1.49, 6.765, 17.006], [1.68, 9.711, 23.07], [1.743, 9.649, 20.958], [7.173, 0.823, 15.324], [6.928, 2.704, 23.089], [10.128, 6.9, 20.696], [5.517, 0.959, 22.6], [8.546, 2.134, 14.713], [1.683, 6.376, 21.025], [9.52, 4.456, 24.181], [4.07, 10.382, 20.208], [8.372, 9.709, 24.61], [2.899, 3.154, 17.948], [9.927, 3.682, 19.449], [8.04, 4.454, 22.802], [7.534, 5.155, 17.776], [6.928, 6.206, 23.088], [3.115, 9.709, 24.605], [8.374, 6.209, 24.61], [1.679, 2.71, 23.068], [6.899, 9.968, 20.882], [8.024, 9.624, 19.225], [9.915, 1.867, 16.121], [4.352, 0.785, 16.43], [6.932, 9.706, 23.084], [9.203, 8.41, 20.108], [7.477, 8.886, 17.416], [5.558, 2.705, 24.561], [5.513, 4.454, 22.602], [1.678, 6.211, 23.07], [2.794, 7.962, 22.786], [1.671, 1.501, 18.528], [8.043, 7.956, 22.797], [9.518, 7.958, 24.18], [10.08, 2.018, 18.014], [4.301, 6.462, 20.632], [5.514, 7.95, 22.602], [8.373, 2.704, 24.614], [9.52, 0.958, 24.179], [5.559, 6.203, 24.561], [5.722, 1.016, 20.353], [0.263, 4.46, 22.589], [7.744, 4.19, 19.73], [4.176, 5.218, 14.456], [7.492, 6.852, 15.367], [0.316, 2.711, 24.546], [3.805, 4.286, 20.72], [6.486, 0.614, 18.537], [4.261, 4.459, 24.182], [5.558, 9.707, 24.551], [2.801, 7.977, 20.326], [7.812, 3.769, 15.767], [2.797, 0.959, 22.784], [5.75, 4.877, 19.89], [4.262, 7.958, 24.182], [4.196, 2.469, 19.56], [2.238, 2.823, 21.051], [2.429, 0.953, 20.314], [2.793, 4.463, 22.786], [0.314, 6.209, 24.547], [6.21, 10.421, 16.705], [0.268, 0.964, 22.588], [4.263, 0.958, 24.181], [8.52, 5.75, 20.669], [6.923, 2.673, 20.849], [8.045, 0.957, 22.794], [6.49, 6.953, 17.09], [3.116, 2.71, 24.597], [3.116, 6.212, 24.602], [4.307, 4.94, 15.812], [7.788, 3.959, 17.07], [2.474, 9.502, 14.006], [3.803, 8.658, 17.388], [8.078, 2.942, 18.006], [3.6, 8.041, 18.547], [10.033, 7.044, 15.729], [2.959, 4.139, 12.715], [0.914, 3.833, 17.659], [1.73, 7.127, 14.753], [0.866, 6.967, 15.815], [0.593, 4.225, 12.412], [1.781, 4.811, 12.582], [3.567, 9.978, 14.588], [1.237, 9.936, 14.159], [0.114, 5.83, 18.772], [5.44, 6.254, 19.852], [1.074, 7.832, 19.126], [4.158, 4.427, 13.354], [1.893, 6.214, 12.519], [3.546, 10.328, 15.952], [0.205, 4.451, 18.647], [9.372, 0.475, 18.916], [5.353, 3.948, 12.86], [2.852, 9.48, 16.802], [5.05, 8.607, 16.747], [0.943, 6.842, 18.239], [4.963, 5.809, 16.602], [2.029, 7.127, 13.463], [2.951, 4.733, 19.055]]}, "structure_after_r2SCAN": {"cell_angstrom": [10.5, 10.5, 30.0], "elements": "O Si Si O O Si Si O O Si O O O O O O Si Si O O O O O Si O O O O O Si O O Si Si Si O O O O O Si O Si O O Si O Si O O O O O O Si Si Si O Si O Si O O O O O Si Si Si O O O O O O O Hf O O Hf Hf O Hf O Hf O O Hf O O O Hf O O Hf O Hf O O Hf O O O O Hf O O O Hf Hf O O O Hf O Hf O Hf O O O Hf O Hf O Hf O O O Hf O O Hf O O Hf O Hf O O O Hf O O B B B B O O O O O O B O B O O O B O B O B B O O O O B O B O", "tags": "011101101001001000001100111100000101100011010011010001100011010011011000122121121211212112122221111211222212211222212111211221121211122122112122111111111111111111111111111111", "positions_angstrom": [[3.617, 1.126, 7.52], [0.6, 0.167, 12.973], [7.843, 0.759, 11.352], [7.245, 0.63, 9.803], [2.63, 7.328, 5.693], [9.692, 4.608, 12.464], [3.126, 1.054, 11.403], [6.095, 4.151, 5.93], [9.684, 5.83, 13.531], [1.507, 3.139, 6.316], [9.418, 0.23, 6.147], [2.234, 8.188, 10.291], [2.141, 4.634, 6.077], [0.182, 6.115, 6.139], [6.032, 3.105, 10.357], [10.441, 2.784, 5.984], [6.279, 2.517, 6.12], [1.749, 6.162, 6.469], [7.219, 9.412, 6.999], [8.988, 1.961, 8.07], [3.742, 10.059, 11.269], [9.876, 0.938, 13.544], [2.459, 2.173, 5.419], [8.832, 9.543, 7.1], [8.937, 3.39, 13.106], [4.751, 7.637, 11.336], [10.627, 9.509, 11.925], [2.8, 8.369, 12.966], [9.32, 8.074, 6.703], [2.61, 7.685, 8.789], [4.846, 8.746, 6.46], [6.202, 2.205, 7.719], [6.778, 5.261, 6.921], [9.186, 6.953, 14.576], [9.443, 6.507, 7.075], [9.317, 1.252, 10.715], [6.952, 1.707, 12.302], [1.699, 2.822, 7.911], [9.465, 6.393, 8.706], [7.808, 2.2, 5.669], [9.187, 8.776, 12.132], [6.877, 6.407, 10.216], [3.26, 8.761, 6.236], [9.055, 7.663, 10.981], [5.09, 1.649, 5.404], [9.194, 1.832, 6.445], [2.745, 1.613, 9.957], [3.396, 8.524, 11.373], [9.324, 9.931, 8.598], [9.06, 5.069, 11.014], [3.969, 6.852, 9.102], [2.619, 8.9, 7.714], [6.53, 4.688, 8.42], [6.59, 7.232, 19.163], [5.718, 2.672, 11.88], [3.077, 2.262, 8.547], [6.088, 8.315, 7.366], [6.265, 6.781, 6.876], [8.578, 6.36, 10.163], [1.812, 1.03, 12.312], [3.602, 1.123, 5.889], [4.348, 1.856, 12.021], [8.343, 5.433, 6.576], [1.749, 6.509, 8.077], [7.944, 9.802, 12.0], [9.137, 8.282, 13.656], [5.746, 3.326, 8.797], [8.775, 0.847, 9.218], [5.438, 7.166, 9.921], [5.972, 8.356, 8.999], [3.092, 10.142, 5.386], [4.138, 3.494, 8.647], [4.196, 3.778, 16.378], [0.72, 8.078, 22.61], [0.769, 9.83, 24.565], [1.834, 6.862, 17.004], [2.135, 9.828, 23.09], [2.179, 9.754, 20.977], [7.583, 0.928, 15.395], [7.384, 2.821, 23.109], [10.574, 7.01, 20.729], [5.972, 1.076, 22.62], [8.927, 2.224, 14.785], [2.14, 6.491, 21.045], [9.975, 4.572, 24.201], [4.517, 10.462, 20.256], [8.827, 9.825, 24.63], [3.309, 3.251, 18.023], [10.364, 3.76, 19.487], [8.495, 4.571, 22.822], [7.934, 5.244, 17.817], [7.384, 6.322, 23.108], [3.57, 9.826, 24.625], [8.829, 6.325, 24.63], [2.134, 2.827, 23.088], [7.372, 10.08, 20.891], [8.416, 9.672, 19.2], [10.359, 1.988, 16.135], [4.751, 0.729, 16.273], [7.387, 9.823, 23.104], [9.626, 8.45, 20.018], [7.862, 8.927, 17.385], [6.014, 2.821, 24.581], [5.968, 4.571, 22.622], [2.133, 6.328, 23.09], [3.25, 8.078, 22.806], [2.09, 1.588, 18.596], [8.498, 8.073, 22.817], [9.974, 8.074, 24.2], [10.508, 2.082, 18.038], [4.744, 6.573, 20.661], [5.969, 8.067, 22.622], [8.828, 2.821, 24.634], [9.976, 1.075, 24.199], [6.014, 6.32, 24.581], [6.172, 1.105, 20.37], [0.718, 4.576, 22.609], [8.186, 4.29, 19.774], [4.365, 5.196, 14.497], [7.823, 6.821, 15.375], [0.771, 2.827, 24.566], [4.242, 4.413, 20.761], [6.849, 0.66, 18.526], [4.717, 4.575, 24.202], [6.013, 9.824, 24.571], [3.255, 8.097, 20.34], [8.223, 3.884, 15.804], [3.252, 1.076, 22.804], [6.195, 4.987, 19.929], [4.717, 8.074, 24.202], [4.631, 2.568, 19.611], [2.677, 2.946, 21.071], [2.883, 1.056, 20.375], [3.248, 4.58, 22.806], [0.77, 6.325, 24.567], [6.592, 10.45, 16.702], [0.723, 1.081, 22.608], [4.718, 1.074, 24.201], [8.966, 5.857, 20.697], [7.37, 2.77, 20.867], [8.5, 1.074, 22.814], [6.858, 7.0, 17.103], [3.571, 2.826, 24.617], [3.571, 6.328, 24.622], [4.67, 4.951, 15.836], [8.212, 4.06, 17.112], [2.638, 9.48, 13.992], [4.2, 8.683, 17.36], [8.529, 3.046, 18.036], [4.036, 8.117, 18.551], [10.361, 7.079, 15.723], [3.134, 4.152, 12.744], [1.345, 3.932, 17.694], [2.032, 7.067, 14.73], [1.194, 6.994, 15.819], [0.8, 4.242, 12.244], [1.976, 4.823, 12.514], [3.751, 9.978, 14.499], [1.387, 9.858, 14.199], [0.547, 5.917, 18.819], [5.88, 6.358, 19.881], [1.526, 7.926, 19.145], [4.333, 4.423, 13.39], [2.084, 6.223, 12.466], [3.886, 10.3, 15.86], [0.635, 4.537, 18.69], [9.749, 0.536, 18.879], [5.51, 3.931, 12.872], [3.236, 9.464, 16.749], [5.437, 8.617, 16.705], [1.36, 6.934, 18.266], [5.343, 5.854, 16.566], [2.242, 7.113, 13.43], [3.397, 4.849, 19.086]]}, "run_times": ["melt and quench of 2 cells with the learned potential PET-MAD, 64 runs (174 atoms): 2,327 to 4,877 s each on 4 vCPUs (AMD EPYC, Intel Xeon).", "r²SCAN relaxation, 128 runs (174 atoms): 106 to 581 s each on 16 vCPUs (AMD EPYC, Intel Xeon).", "HSE06 single point, 4 runs (174 atoms): 406 to 969 s each on 16 vCPUs (AMD EPYC, Intel Xeon)."]}